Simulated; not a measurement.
{"fragment": "SiHF2", "formula": "SiHF2", "face": "NiSi(111)", "about": "Part of a network of reactions for the thermal atomic layer deposition of NiSi on itself. The slab was cut from the crystal at rev-vdW-DF2's lattice (a = 5.156, b = 3.364, c = 5.600 Å), and is 8.2 Å thick, with its lowest 57% of atoms held and Ni and Si outermost. In rev-vdW-DF2 it had the lowest surface energy, by only 1 to 3%, of 39 endings of 9 low-index faces that aren't polar, each in its smallest cell, at chemical potentials midway between those of the film's equilibria with its two neighbouring solids. In rev-vdW-DF2's tests of this slab with Cl, CO and an adatom, a finer k-mesh than the energies' moved an energy of adsorption by up to 0.01 eV (0.8%), a wider cell (where the site was the same) by 0.009 eV (0.7%), and more held layers by 0.03 eV (2.3%), where the percentages are of those energies' mean size.", "method": "Plane-wave PAW DFT. rev-vdW-DF2 made the structures and vibrations, from starts that learned potentials proposed, and r²SCAN+rVV10, optB88-vdW and RPBE are single points on those structures. optB88-vdW is close kin to rev-vdW-DF2, so their agreement shows little, and RPBE has no dispersion, so it binds large fragments too weakly. A star marks what is adsorbed. Each fragment is alone in its cell on a clean face, where a film that grows is crowded and rough. Energies are electronic, with no zero-point energy unless they say so. The slab is Ni42Si48, with its lowest 51 atoms held, in a cell of 1.16 nm² by 25 Å, with a dipole correction. Its k-mesh is 2×2 shifted for structures and 3×3 shifted for energies, which are extrapolated from a Gaussian smearing of 0.2 eV. Each energy had a search for lower electronic states. rev-vdW-DF2's also tested for a magnet, and the other methods have spin only where it found one. Free molecules and solids were relaxed in rev-vdW-DF2 too, in cells and meshes of their own, and each method has one cutoff for them and the slab. Atoms count as bonded within 1.22 times the sum of their covalent radii plus 0.1 Å, and hollows of different stacking aren't told apart. Wavenumbers are with the slab held still, so by the reduced mass the stretch of a bond to one of its atoms is too low, by up to about half where that atom is much the lighter.", "search": "The learned potential PET-MAD relaxed 112 starts, which were made by docking it at random sites. It then tried 64 changes to the lowest. Another learned potential relaxed 144 more starts. DFT relaxed 5 of the proposed structures.", "known_errors": ["Against 9 binding energies of H, O and small molecules on Ru, Rh and Ir, derived from measurements, the mean absolute error was 0.33 eV (29% of the mean size) in rev-vdW-DF2, 0.49 (43%) in r²SCAN+rVV10, 0.33 (29%) in optB88-vdW and 0.29 (25%) in RPBE. In rev-vdW-DF2, all of them were too strong. RPBE's error is mostly that of NH₃ and two alkanes, which it binds too weakly or not at all. In rev-vdW-DF2, 7 differences between them of over 0.2 eV (0.61 on average) were 25% off, and 100% had the right sign. So rev-vdW-DF2 missed our pass mark (0.2 eV and 25%, with differences under 50% off and 85% right in sign). Trends between faces are barely tested. No measured case had a halogen, a precursor or a large ligand, or was on Mo or a compound.", "A random 75 early fragments were searched again, about three times as hard and from another seed. In rev-vdW-DF2 that found a state over 0.1 eV lower (3% of a mean formation energy) in 6 of them, by at most 0.8 eV. The larger ones among them had had about 50 to 65 starts on PET-MAD, where later ones have 112."], "first_starts_that_became_something_else_on_PET-MAD": {"SiHF* + F*": 10, "SiF2* + H*": 6, "SiH* + 2 F*": 1}, "formation_energy_eV": {"reaction": "2 HF(g) + SiH4(g) → SiHF2* + 2.5 H2(g)", "rev-vdW-DF2": -3.28, "r²SCAN+rVV10": -3.52, "optB88-vdW": -3.42, "RPBE": -2.66, "range": "0.86 eV, 27% of their mean size (0.24 eV without RPBE)", "signs": "agree"}, "in_rev-vdW-DF2": {"bonded": "Si to 1 Si", "bonds_to_the_slab_Å": {"Si2–Si(s)": [2.35]}, "own_bonds_Å": {"F1–Si2": 1.61, "Si2–H3": 1.49, "Si2–F4": 1.61}, "bader_charge_e": -0.1, "bader_charges_e": {"F1": -0.85, "Si2": 2.26, "H3": -0.64, "F4": -0.86}, "work_function_eV": {"clean": 4.92, "with_it": 5.23}, "largest_move_of_a_slab_atom_Å": 0.07, "wavenumbers_cm-1": "27 38 40 152 154 308 324 766 770 802 876 2159", "poses_and_their_eV_above_it_on_the_structures_mesh": [["Si to 1 Si", 0.0], ["Si to 1 Ni and 1 Si; H to 1 Ni", 0.25]], "structure_Å": "F1 0.00 0.00 3.17; Si2 -1.34 0.21 2.31; H3 -2.35 -0.76 2.80; F4 -1.88 1.69 2.65; Si(s) -0.78 0.12 0.02"}, "run_times": ["a search for a fragment's poses with the learned potential PET-MAD (94 atoms): 730 s on 16 vCPUs (AMD EPYC).", "relaxations with a learned potential, and not DFT (94 atoms): 17 s on one shared H100.", "rev-vdW-DF2 relaxation of a slab, 6 runs (90 to 94 atoms): 40 to 98 s each on 16 vCPUs (AMD EPYC).", "rev-vdW-DF2 single point on a slab, with a search for lower electronic states, 3 runs (90 to 94 atoms): 27 to 366 s each on 16 vCPUs (AMD EPYC).", "r²SCAN+rVV10 single point on a slab, with a search for lower electronic states, 2 runs (90 to 94 atoms): 126 to 226 s each on 16 vCPUs (AMD EPYC).", "optB88-vdW single point on a slab, with a search for lower electronic states, 2 runs (90 to 94 atoms): 44 to 58 s each on 16 vCPUs (AMD EPYC).", "RPBE single point on a slab, with a search for lower electronic states, 2 runs (90 to 94 atoms): 29 to 54 s each on 16 vCPUs (AMD EPYC).", "rev-vdW-DF2 force constants of an adsorbate by finite differences in the DFT code (94 atoms): 462 s on 16 vCPUs (AMD EPYC)."]}